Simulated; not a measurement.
{"formula": "CaVSb3", "space_group": "Pbcm", "property": "Bader charges", "method": {"name": "r²SCAN+rVV10, with Bader's analysis of the density", "program": "our DFT code", "known_error": "In our tests on over 100 crystals, our DFT code's and VASP's mean charges of an element differed by 0.01 e in the median, and by about 0.3 e at most, in perchlorates, where our DFT code's match a calculation with all the electrons."}, "notes": ["Sites are numbered by element in the order of the structure's list, and are given only where an element's atoms differ by 0.05 e or more.", "A Bader charge is not an oxidation state: in a salt it's usually smaller, and in an alloy it also counts how the atoms share the space.", "Our own script averages the atoms' charges, and gives any maximum of the density on a bond between two like atoms of a non-metal or metalloid to those atoms.", "Electrons between the atoms, as in an electride, count as an atom's unless the density has a maximum there.", "The values leave out spin–orbit coupling.", "The remaining notes are on the crystal's structure and ground state.", "r²SCAN+rVV10 can give a metal moments that are too large, or that the real one lacks, and can choose the wrong order."], "values": {"mean_charges_e": {"Ca": 1.4, "V": 0.89, "Sb": -0.76}, "charges_of_unlike_sites_e": {"Sb1": -0.61, "Sb2": -1.01, "Sb3": -0.67}, "mean_basin_volumes_Å3": {"Ca": 14.6, "V": 12.7, "Sb": 32.8}}, "structure": {"cell": {"a": 13.317, "b": 6.04, "c": 6.26}, "sites": [["Ca", "4d", 0.188, 0.0038, 0.25], ["V", "4c", 0.5897, 0.25, 0], ["Sb", "4c", 0.9954, 0.25, 0], ["Sb", "4d", 0.2841, 0.4917, 0.25], ["Sb", "4d", 0.4302, 0.1234, 0.25]], "relaxed_in": "r²SCAN+rVV10", "starting_structure": "a calculated one from the Alexandria database"}, "ground_state": {"method": "r²SCAN+rVV10", "program": "our DFT code", "energy_above_hull_meV_per_atom": 12, "magnetic_order": "antiferromagnetic"}, "run_times": {"this_property": ["Our DFT code, r²SCAN+rVV10 single point with Bader charges (20 atoms, 180 k-points, spin-polarised): 3.7 min on 16 vCPUs (Intel Xeon)."]}}